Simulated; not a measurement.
{"formula": "FeCm3O6", "space_group": "Cmc2_1", "property": "effective masses", "method": {"name": "r²SCAN+U without spin–orbit coupling or phonons, as the bare bands' conductivity masses, averaged over each edge's carriers at 300 K", "program": "The DFT code and BoltzTraP2 26.3.1"}, "notes": ["A carrier's mass is the harmonic mean over directions.", "The distance to the next band is the least at one k-point, among the states within 0.1 eV of the edge.", "The moments are held in their order, which a real crystal may have lost at 300 K. Another order, even of nearly the same energy, can halve or double a heavy mass.", "Values are capped at 50 mₑ. A heavier mass is only rough, and the interpolation's noise can make it far too light.", "These masses can depend strongly on the U, and with the same U two codes differed by a quarter in one of our tests. Real carriers in such a crystal may hop as small polarons, which are left out.", "In reality an actinide's 5f bands are much changed by spin–orbit coupling and by correlation, which are left out, so the figures for any edge that is made of them are only a rough guide.", "The remaining notes are on the crystal's structure and ground state.", "Nearly all the compounds of Cm from which the hull is built are copies of like elements' compounds, so a missing competing phase is likelier than usual.", "In our tests on oxides, the gap in r²SCAN with a U missed measured ones by 0.5 eV on average, and was about as often too wide as too narrow.", "With spin–orbit coupling a gap in r²SCAN+U is usually too narrow, so it needn't be nearer the real one than the gap without.", "r²SCAN+U can choose the wrong magnetic order, or give one to a crystal that really has none."], "caution": "Some of these results are doubtful; see the notes after them.", "values": {"electron_mass_mₑ": 30, "electron_masses_by_direction_mₑ": {"along a": 17, "along c": 26, "along b": "over 50"}, "electron_density_of_states_mass_mₑ": 20, "effective_density_of_conduction_states_at_300_K_per_cm3": 2.2e+21, "distance_to_the_next_conduction_band_of_its_spin_eV": 0.0, "hole_mass_mₑ": 9.8, "hole_masses_by_direction_mₑ": {"along a": 4.7, "along c": 11, "along b": "over 50"}, "hole_density_of_states_mass_mₑ": 10, "effective_density_of_valence_states_at_300_K_per_cm3": 8.4e+20, "distance_to_the_next_valence_band_of_its_spin_eV": 0.0}, "structure": {"cell": {"a": 9.129, "b": 11.439, "c": 5.575}, "sites": [["Fe", "4a", 0, 0.1925, 0], ["Cm", "4a", 0, 0.396, 0.423], ["Cm", "8b", 0.1917, 0.1059, 0.4678], ["O", "4a", 0, 0.0405, 0.1409], ["O", "4a", 0, 0.2164, 0.6656], ["O", "8b", 0.1569, 0.262, 0.1722], ["O", "8b", 0.1598, 0.4857, 0.6966]], "relaxed_in": "r²SCAN+U (U = 2.5 eV on Fe)", "starting_structure": "a guess, made by putting other elements into another crystal's structure, with its cell estimated from like compounds, by learned potentials and a fit to DFT's volumes"}, "ground_state": {"method": "r²SCAN+U", "program": "dft", "energy_above_hull_meV_per_atom": 1, "magnetic_order": "antiferromagnetic"}, "notes_on_the_results": {"notes": ["Electrons: 17.3 mₑ along a, 25.6 along c and 290 along b, with a harmonic mean of 29.9. Their density-of-states mass, with all bands and valleys, is 19.5 mₑ. At the edge's own wavevector, the next band of its spin lies 0.03 eV higher. Among the states within 0.1 eV of the edge, that vertical distance falls to zero.", "Holes: 4.66 mₑ along a, 11.0 along c and 640 along b, with a harmonic mean of 9.76. Their density-of-states mass, with all bands and valleys, is 10.4 mₑ. At the edge's own wavevector, the next band of its spin lies 0.06 eV lower. Among the states within 0.1 eV of the edge, that vertical distance falls to zero.", "The magnetic cell is twice as large as the crystal's primitive cell. That folds the bands, so the next band can be the same one, brought from another wavevector.", "The remaining notes are on the crystal's structure and ground state.", "The ground state's band edges weren't searched for again with spin–orbit coupling, so its gap with that may be too wide."], "on_the_method": {"known_error": "We have no test on magnets or on bands as narrow as its electrons' and holes', whose masses depend strongly on the functional and the U, and whose real carriers often hop as small polarons."}}, "run_times": {"this_property": ["r²SCAN+U single point with band energies, 8 runs (40 atoms, 64 k-points, spin-polarised): from 2.6 min (bands at 2 k-points) to 22 min (bands at 160 k-points) on 16 vCPUs (Intel Xeon), summing to 2.0 h.", "BoltzTraP2, band interpolation and Boltzmann transport (40 atoms, 36 bands, 230 irreducible k-points): 7 s on 4 vCPUs (AMD EPYC).", "Together these used 31 vCPU-hours."]}}